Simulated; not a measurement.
{"formula": "Sr2AcSbO6", "space_group": "P2_1/c", "property": "band gap", "method": {"name": "HSE06, without phonons or spin–orbit coupling, but for the values that name the coupling", "program": "dft", "known_error": "In our tests on crystals other than halides to which it gave 4 to 6 eV, HSE06 missed 14 measured band gaps by 0.4 eV on average, nearly always too narrow, and 28 edges of absorption by as much, either way."}, "notes": ["The change that spin–orbit coupling makes to the gap is from HSE06 made self-consistent with it.", "Coordinates of k are in the reciprocal axes of the conventional cell."], "values": {"band_gap_eV": 4.99, "gap_type": "indirect", "valence_top_at": "zone-boundary point k = (0.5, 0, 0)", "conduction_bottom_at": "Γ", "least_direct_gap_eV": 5.43, "least_direct_gap_at": "Γ", "band_gap_with_spin_orbit_eV": 4.9, "least_direct_gap_with_spin_orbit_eV": 5.43}, "structure": {"cell": {"a": 5.944, "b": 6.157, "c": 10.367, "beta": 124.53}, "sites": [["Sr", "4e", 0.2612, 0.0469, 0.7469], ["Ac", "2a", 0, 0, 0], ["Sb", "2d", 0.5, 0, 0.5], ["O", "4e", 0.1747, 0.0489, 0.2795], ["O", "4e", 0.2755, 0.6786, 0.0478], ["O", "4e", 0.3937, 0.2318, 0.0652]], "relaxed_in": "r²SCAN", "starting_structure": "a calculated one from the Alexandria database"}, "ground_state": {"method": "r²SCAN", "program": "dft", "energy_above_hull_meV_per_atom": 15, "band_gap_eV": 4.06, "band_gap_with_spin_orbit_eV": 4.0, "magnetic_order": "none"}, "run_times": {"this_property": ["HSE06 single point with band energies (20 atoms, 24 k-points, bands at 7 k-points): 31 s on 32 vCPUs (Intel Xeon).", "HSE06 single point with band energies (20 atoms, 12 k-points, bands at 1 k-point): 22 s on 16 vCPUs (Intel Xeon).", "HSE06+SOC single point with band energies (20 atoms, 12 k-points, bands at 1 k-point): 6.8 min on 32 vCPUs (Intel Xeon).", "Together these used 4.0 vCPU-hours."]}}